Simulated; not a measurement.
{"title": "SiCl₂ leaving (*Ge)SiHCl₂, on Ge(111), with one H on each top Ge atom", "sort": "elimination of a divalent product", "process": "chemical etching, by neutral molecules or atoms in a vacuum, with no ions, light or solvent", "equation": "(*Ge)SiHCl₂ → *GeH + SiCl₂(g)", "notation": "A star marks an atom that is bound to the rest of the solid, a dot a dangling bond, and (g) one molecule or atom in the gas.", "surface": "Ge(111), with one H on each top Ge atom. In place of one H, a further Si atom with H, Cl and Cl was bound to the surface.", "series": [{"series": "A surface atom hands back one end group and leaves with two (the surface: Ge(111), with one H on each top Ge atom; the site: 1; the atom's end groups: HCl₂; the atom's bonds to the solid: 1; the added atom: Si)", "what_changes": "the group that moves", "here": "H"}, {"series": "A surface atom hands back one end group and leaves with two (the surface: Ge(111), with one H on each top Ge atom; the site: 1; the atom's bonds to the solid: 1; the added atom: Si; the group that moves: H)", "what_changes": "the atom's end groups", "here": "HCl₂"}], "method": {"slab": "The slab was cut from the bulk crystal, with 3 bilayers and an H-capped back. The lowest bilayer and its H are held. For this record DFT relaxed all but the 27 held atoms of the slab's 75 (Ge₅₄SiH₁₈Cl₂), in a periodic cell of 12.00 by 12.00 Å at 120° (1.25 nm²) that is 27.5 Å high. The cell's sides and the held atoms' places were set beforehand, with our DFT code, another plane-wave PAW code.", "dft": "Plane-wave PAW DFT in VASP 6.6.1, with a cutoff of 500 eV, a 2×2 mesh of k-points shifted from Γ by 0.5 and 0.5 of a step, Gaussian smearing of 0.01 eV and a dipole correction. Each gas is one molecule in a box, at the same cutoff. The PAW datasets are VASP's Cl_h, Ge_GW, Ge_d, H_GW and Si, whose projectors are applied in real space on slabs. Of an element's two, the one with the d shell as valence is for its atoms in the bonds that the search named, those that leave, those bound to N, O or F before the step, and a gas's. Structures were converged on r²SCAN+rVV10's own forces, to 0.045 eV/Å unless a doubt says otherwise, by our optimiser, in which a learned potential only chooses the next point. Each energy is then a single point from a fresh start, with its total moment held at a whole number. Where a closed shell on a slab had orbitals that polarise easily, or a narrow gap, a start with opposed moments was tried too, and a triplet if that won, if the gap was narrow or, in r²SCAN+rVV10, if one atom had filled and empty levels close together. A molecule with a small gap was tried at other total moments. Other methods began from r²SCAN+rVV10's moments, and on a slab kept an open shell's total. The lowest state is given, and that search can miss a lower one. The values in HSE06-D3(BJ), rev-vdW-DF2 and RPBE are such single points on r²SCAN+rVV10's structures, and not those methods' own minima or saddles. RPBE has no dispersion term, so can put a state that dispersion binds, as it does a large adsorbed molecule, far too high. Short launches in RPBE start each run, seed its spins, and print the charges of r²SCAN+rVV10's orbitals, which they then hold still. Their energies and forces, of which VASP can warn, aren't used. HSE06's exact exchange is on VASP's coarser grid (PRECFOCK = Fast), which by an estimate puts about 1% of such cases off by 0.02 to 0.05 eV, or over 10% of a small value.", "search": "Paths were searched with the potential PET-MAD (PET-MAD-S 1.6, learned from r²SCAN without spin), with D3(BJ) added. From 1 choice of reacting atoms it relaxed 112 poses with the bonds half made, tried to climb from 17 of them to saddles, and drove the bonds from 10 other starts, and found 26 paths, repeats included. 6 of the lowest paths were then tried in DFT. The record gives the lowest, preferring those without side reactions. Each saddle has a negative curvature in DFT, and was followed down on both sides. A lower path, or another reaction altogether, may exist. Beside those counts, a second search from 34 new starts, with another learned potential, offered DFT two further paths. The lowest product was also sought by a second search, from new starts.", "clusters": "A value “on a cluster” is the slab's in HSE06-D3(BJ), plus the named method's less HSE06-D3(BJ)'s on H10Cl2Ge4Si, which is cut from each structure around the reacting atoms, with H on its 9 cut bonds. A gas is its own cluster. Those runs are PySCF's, all-electron and scalar-relativistic (X2C), with density fitting and no counterpoise correction. The functionals are in x2c-TZVPPall with added diffuse functions, and the VV10 and rVV10 terms are evaluated on densities that were converged without them. CCSD(T) is on restricted Hartree–Fock orbitals in x2c-TZVPPall, with a frozen core, and without the empty natural orbitals that MP2 and HSE06 hardly fill. MP2 adds those orbitals and the step to x2c-QZVPPall with diffuse functions, without extrapolating. Whatever the cluster leaves out, such as most of a molecule's binding by dispersion, stays the hybrid's. As a test of the cut, the change from r²SCAN+rVV10 to HSE06-D3(BJ) in the barrier differs by 0.03 eV between cluster and slab, or 2% of that value. In six steps of deposition, ωB97M-V's values on a cluster lay a mean 0.07 eV (6%) from its values on the whole slab in our DFT code, mostly binding more, and 0.19 eV (25%) for one adsorption.", "zero_point_terms": "They are harmonic, from the vibrations of 8 atoms at and around the reacting bonds, with all the others held. DFT's are from central differences of 0.03 Å, which soften the turning of an X–H, so that a free H₂'s or HF's reads up to about 200i cm⁻¹. "}, "known_errors": ["Against seven measured activation energies of eliminations from silanes, halodisilanes and germanes in the gas, r²SCAN+rVV10 with zero-point terms was off by 0.18 eV on average (8%), and missed our mark on the changes between like reactions (0.28 eV off, or about 100% of their mean size). On those molecules ωB97M-V (7%) and CCSD(T) (5%) met our marks. Taking SiF₂, SiCl₂, GeCl₂ or GeBr₂ out of a whole dimer on a perfect (100) terrace needed about twice the energy that their measured desorption temperatures imply (2.1 eV or 93% more, for an assumed prefactor of 10¹⁴ per second), which missed our mark, so a real face probably loses them by another route. These checks, and any counts of repeated searches, are from calculations in our DFT code, another code. The quickest 26 of 28 steps that were searched afresh in both codes had the same sort of outcome, though in one a search found only a part of the path. Their r²SCAN+rVV10 barriers and other energies differed by a mean 0.018 eV (under 2%), and by at most 0.05 eV but for two reaction energies (0.13 and 0.28 eV), whose searches probably found different products. The other 2 weren't compared.", "In a random 44 steps with a whole barrier, a harder search from another seed moved that by a mean 0.04 eV (3%), and lowered no highest saddle by over 0.05 eV, but in two it found only a barrier 0.3 or 0.5 eV (5 or 48%) higher. Of eight with a partial or stray path, it lowered one by 1.05 eV (75% of those barriers' mean). Of 11 with no barrier, it gave a saddle in one. ", "Energies are electronic ones, extrapolated to no smearing, with no zero-point, thermal or entropy terms and no spin–orbit coupling. They hold for this slab and coverage, and the slab's size wasn't varied for this case."], "reacting_bonds": {"mechanism_searched": "The reacting Si atom hands H to the Ge atom below it, and leaves.", "site_and_mechanism": "directly", "bonds_to_form": ["Ge46–H73"], "bonds_to_break": ["Si72–H73", "Si72–Ge46"]}, "outcome": "One saddle was found on the path. After that the new bonds are made, but what leaves had to be dragged off, and fell back when it was let go, so the path's end is no minimum. The step's largest rise is from the surface before the step to the products apart.", "values": [{"quantity": "barrier", "definition": "The energy of the saddle less that of the surface before the step. The path itself starts 0.03 eV above the latter, and no barrier between those two was calculated.", "eV": {"r²SCAN+rVV10": 2.12, "CCSD(T) on a cluster": 2.32, "HSE06-D3(BJ)": 2.15, "rev-vdW-DF2": 1.92, "RPBE": 1.91, "ωB97M-V on a cluster": 2.23}, "agreement": "The slab's 3 methods with dispersion span 0.23 eV, or 11% of r²SCAN+rVV10's value.", "zero_point_term_to_add_eV": {"r²SCAN+rVV10": -0.07}}, {"quantity": "largest rise", "definition": "Each method's own largest rise from one state to a later one, between the reactants and the products, among the states that it calculated. In r²SCAN+rVV10 it's from the surface before the step to the products apart.", "eV": {"r²SCAN+rVV10": 2.15, "CCSD(T) on a cluster": 2.32, "HSE06-D3(BJ)": 2.29, "rev-vdW-DF2": 1.92, "RPBE": 1.91, "ωB97M-V on a cluster": 2.23}, "agreement": "The slab's 3 methods with dispersion span 0.37 eV, or 17% of r²SCAN+rVV10's value.", "zero_point_term_to_add_eV": {"r²SCAN+rVV10": -0.08}}, {"quantity": "reaction energy", "definition": "The energy of the products apart less that of the surface before the step. It's negative where the step releases energy. The surface after is the lowest of 2 relaxed forms.", "eV": {"r²SCAN+rVV10": 2.15, "CCSD(T) on a cluster": 2.15, "HSE06-D3(BJ)": 2.29, "rev-vdW-DF2": 1.89, "RPBE": 1.27, "ωB97M-V on a cluster": 2.01}, "agreement": "The slab's 3 methods with dispersion agree on the sign, and span 0.40 eV, or 19% of r²SCAN+rVV10's value. RPBE, without dispersion, has the same sign as r²SCAN+rVV10.", "zero_point_term_to_add_eV": {"r²SCAN+rVV10": -0.08}}], "rate_constants": {"about": "log₁₀ of rates in s⁻¹ over one saddle at one site, by harmonic transition-state theory. Each takes its method's energies, and r²SCAN+rVV10's quantum vibrations of the atoms that the zero-point terms cover, with those under 50 cm⁻¹ raised to that. The spread is that of the methods with dispersion. It isn't the whole error, since tunnelling, other paths, anharmonic motion and the other atoms' entropy are left out. None is given where a barrier is too low for the theory, or from a molecule that the method binds by under 3kT. They haven't been checked against measurements, and aren't rates of growth or etching.", "tables": [{"of": "From the surface before the step over the saddle.", "rates": [{"celsius": 25, "log10_per_second": {"r²SCAN+rVV10": -21.8, "CCSD(T) on a cluster": -25.2, "HSE06-D3(BJ)": -22.4, "rev-vdW-DF2": -18.5, "RPBE": -18.3, "ωB97M-V on a cluster": -23.7}, "spread_in_decades": 6.7}, {"celsius": 250, "log10_per_second": {"r²SCAN+rVV10": -6.8, "CCSD(T) on a cluster": -8.7, "HSE06-D3(BJ)": -7.1, "rev-vdW-DF2": -4.9, "RPBE": -4.8, "ωB97M-V on a cluster": -7.9}, "spread_in_decades": 3.8}, {"celsius": 600, "log10_per_second": {"r²SCAN+rVV10": 1.2, "CCSD(T) on a cluster": 0.0, "HSE06-D3(BJ)": 1.0, "rev-vdW-DF2": 2.3, "RPBE": 2.4, "ωB97M-V on a cluster": 0.6}, "spread_in_decades": 2.3}]}]}, "notes": ["Where two minima follow each other on the path, the saddle between them wasn't located. They can differ in conformation or in bonding.", "A separate search over sites and conformers found no product of this equation alone that lies more than 0.05 eV below this path's."], "states": {"about": "All of these are r²SCAN+rVV10's, unless a key names another method. An atom's number is its place in the cell, and a bonded neighbour is any atom within about 1.3 times the sum of the covalent radii, which at a saddle can be a mere contact. Energies count from the surface before the step, with any arriving gas far away. An imaginary wavenumber is from DFT's curvature along a direction that the optimiser's model gave, so its size is roughly a lower limit. Stiff vibrations are the harmonic ones above 1300 cm⁻¹, of the atoms around the reacting bonds alone. A slab's gap and edges are those of the whole thin slab at its k-points, surface states and underside included, so they aren't the material's own. Those points omit Γ, so they can overstate even the slab's gap, and serve only to compare states. Where a molecule has no bound empty level, its LUMO is a state of its box. The dipole is the whole cell's, and is positive where its positive end is on top. Bader's charges are left out where their basins were doubtful, and on a slab with covalent bonds between like atoms, where their signs can mislead. Hirshfeld's are on another scale, and are usually several times smaller. ", "in_order": [{"state": "the surface before the step", "is": "a minimum", "energy_eV": 0.0, "lengths_Å": {"Ge46–H73": 3.25, "Si72–H73": 1.48, "Si72–Ge46": 2.37}, "stiff_vibrations_per_cm": [2217], "bonded_neighbours_Å": {"Ge46": "Si72 2.37, Ge40 2.44, Ge39 2.44, Ge37 2.45", "Si72": "H73 1.48, Cl75 2.05, Cl74 2.05, Ge46 2.37", "H73": "Si72 1.48"}, "hirshfeld_charges_e": {"Ge46": -0.02, "Si72": 0.26, "H73": -0.07}, "gap_eV": {"r²SCAN+rVV10": 1.49, "HSE06-D3(BJ)": 1.82}, "band_edges_from_the_vacuum_eV": {"r²SCAN+rVV10": {"highest_filled": -4.91, "lowest_empty": -3.42}, "HSE06-D3(BJ)": {"highest_filled": -5.11, "lowest_empty": -3.29}}, "dipole_e_Å": -0.15}, {"state": "the path's start", "is": "a minimum", "energy_eV": 0.03, "lengths_Å": {"Ge46–H73": 3.24, "Si72–H73": 1.48, "Si72–Ge46": 2.38}}, {"state": "the saddle", "is": "a saddle", "energy_eV": 2.12, "lengths_Å": {"Ge46–H73": 1.88, "Si72–H73": 1.66, "Si72–Ge46": 2.47}, "angles_deg": {"Si72–H73–Ge46": 88, "Si72–Ge46–H73": 42}, "imaginary_wavenumber_per_cm": 309, "stiff_vibrations_per_cm": [1454], "bonded_neighbours_Å": {"Ge46": "H73 1.88, Ge37 2.44, Ge40 2.46, Ge39 2.47, Si72 2.47", "Si72": "H73 1.66, Cl75 2.09, Cl74 2.09, Ge46 2.47", "H73": "Si72 1.66, Ge46 1.88"}, "hirshfeld_charges_e": {"Ge46": 0.08, "Si72": 0.15, "H73": -0.07}, "gap_eV": {"r²SCAN+rVV10": 1.32, "HSE06-D3(BJ)": 1.69}, "dipole_e_Å": -0.41}, {"state": "intermediate 1", "is": "a minimum", "energy_eV": 1.63, "lengths_Å": {"Ge46–H73": 1.63, "Si72–H73": 1.81, "Si72–Ge46": 3.43}}, {"state": "the path's end", "is": "no minimum, but the point to which the atoms were dragged", "energy_eV": 1.97, "lengths_Å": {"Ge46–H73": 1.56, "Si72–H73": 3.01, "Si72–Ge46": 4.56}}, {"state": "the surface after the step", "is": "a minimum", "lengths_Å": {"Ge46–H73": 1.54}, "stiff_vibrations_per_cm": [2039], "bonded_neighbours_Å": {"Ge46": "H73 1.54, Ge40 2.44, Ge39 2.44, Ge37 2.44", "H73": "Ge46 1.54"}, "hirshfeld_charges_e": {"Ge46": 0.05, "H73": -0.06}, "gap_eV": {"r²SCAN+rVV10": 1.49, "HSE06-D3(BJ)": 1.82}, "band_edges_from_the_vacuum_eV": {"r²SCAN+rVV10": {"highest_filled": -4.69, "lowest_empty": -3.2}, "HSE06-D3(BJ)": {"highest_filled": -4.87, "lowest_empty": -3.05}}, "dipole_e_Å": 0.0}, {"state": "the leaving gas", "is": "a molecule of SiCl₂", "bonded_neighbours_Å": {"Si72": "Cl75 2.08, Cl74 2.08"}, "hirshfeld_charges_e": {"Si72": 0.26}, "homo_lumo_gap_eV": {"r²SCAN+rVV10": 3.3, "HSE06-D3(BJ)": 4.11}}]}, "structures": {"about": "Positions in Å of the reacting groups and the atoms that hold them, with the vacuum along +z. The minima and saddles are r²SCAN+rVV10's. The slab is periodic in its plane, so two bonded atoms may be printed a cell apart.", "the path's start": "Ge37 2.00 8.08 14.08; Ge39 4.00 4.61 14.05; Ge40 6.01 8.07 14.10; Ge46 4.00 6.91 14.87; Si72 3.87 6.66 17.24; H73 3.24 5.38 17.62; Cl74 5.73 6.68 18.10; Cl75 2.75 8.15 18.10", "the saddle": "Ge37 1.93 8.12 14.07; Ge39 4.00 4.61 14.04; Ge40 6.03 8.09 14.05; Ge46 3.97 6.97 14.77; Si72 4.02 7.64 17.14; H73 3.52 6.22 16.43; Cl74 5.41 6.64 18.34; Cl75 2.25 7.79 18.24", "the surface after the step": "Ge37 2.01 8.08 14.05; Ge39 4.00 4.62 14.06; Ge40 6.01 8.08 14.05; Ge46 4.01 6.93 14.84; H73 4.01 6.93 16.38"}, "run_times": ["relaxations with the learned potential PET-MAD and D3(BJ) (75 atoms): 49 s on 8 vCPUs (AMD EPYC).", "search for the step's paths with the learned potential PET-MAD and D3(BJ) (75 atoms): 1,893 s on 16 vCPUs (AMD EPYC).", "starts for a second search with the learned potential PET-MAD and D3(BJ) (75 atoms): 315 s on 8 vCPUs (AMD EPYC).", "searches for saddles and their ends with a learned potential, and not DFT (75 atoms): 23 s on one shared H100.", "single points on a second search's paths with the learned potential PET-MAD and D3(BJ) (75 atoms): 29 s on 4 vCPUs (AMD EPYC).", "search for the lowest product with the learned potential PET-MAD and D3(BJ) (75 atoms): 91 s on 16 vCPUs (AMD EPYC).", "first guesses at the step's saddles with the learned potential PET-MAD and D3(BJ) (75 atoms): 244 s on 16 vCPUs (AMD EPYC).", "relaxations with a learned potential, and not DFT (72 atoms): 3 s on one shared H100.", "checks of the proposed structures with the learned potential PET-MAD and D3(BJ) (75 atoms): 17 s on 8 vCPUs (AMD EPYC).", "single points of a molecule or a capped cluster in HSE06-D3(BJ), ωB97M-V, r²SCAN+rVV10, in a triple-zeta basis, in PySCF, 2 runs (17 atoms): 128 to 138 s each on 16 vCPUs (AMD EPYC).", "CCSD(T) of a molecule or a capped cluster in a triple-zeta basis, with MP2 in a quadruple-zeta one, in PySCF, 3 runs (14 to 17 atoms): 299 to 2,002 s each on 16 vCPUs (AMD EPYC, Intel Xeon).", "single points of a molecule or a capped cluster in HSE06-D3(BJ), ωB97M-V, r²SCAN+rVV10, in a triple-zeta basis, in PySCF, 2 runs (3 to 14 atoms): 18 to 74 s each on 8 vCPUs (AMD EPYC).", "CCSD(T) of a molecule or a capped cluster in a triple-zeta basis, with MP2 in a quadruple-zeta one, in PySCF (3 atoms): 14 s on 8 vCPUs (AMD EPYC)."]}